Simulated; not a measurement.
{"formula": "CsYPuBr6", "space_group": "P-31c", "property": "relaxed structure and formation energy", "method": {"name": "r²SCAN+rVV10", "program": "dft", "known_error": "On compounds of Pa to Cm in our tests, with or without rVV10, it missed over 50 measured formation enthalpies by 0.07 to 0.08 eV per atom and 147 volumes by 2.2% on average."}, "notes": ["A learned potential took the relaxation's first steps, and DFT finished it. No distortion of lower symmetry was looked for, except any that an order of spins or orbitals brings, so the crystal may be unstable against one.", "The values with spin–orbit coupling rest on a further run, with no atom moved and the spins started along c. All the others leave it out. With Pa to Cm we haven't tested the coupling's effect on the formation energy against measurement, and it can differ much between functionals and between programs.", "The hull is built from a list of measured and predicted phases of these elements, in the same method. Most of those were relaxed by a learned potential and then loosely by DFT, which in a few left the potential's cell as it was.", "In our tests the cohesive energies of 22 transition metals missed by 0.4 eV per atom on average, and a compound carries its elements' errors in proportion.", "In our tests the cohesive energies of Th to Cm missed by up to 1 eV per atom.", "The density takes Pu's mass number as 244.", "Our list of phases has no other structure of this formula, so none was compared.", "A partly filled 5f shell has several states in r²SCAN, and a calculation can end in one that is up to 0.1 eV per atom above the lowest, with another gap and another ranking of the magnetic orders.", "The moments on plutonium are the spins alone, without the orbital moment, which opposes the spin and is usually as large or larger. The real moments on plutonium, and their order, may be quite different, or they may vanish. With five 5f electrons plutonium's real moment is about 1 μB at most, and with six it is zero, so a larger spin here doesn't mean a larger real moment.", "Plutonium has no stable isotope, so this crystal is radioactive.", "Its two gaps alone don't show whether spin–orbit coupling has inverted the bands.", "With spin–orbit coupling a gap in r²SCAN+rVV10 is usually too narrow, unless the bands are inverted, so it needn't be nearer the real one than the gap without.", "r²SCAN+rVV10 can choose the wrong magnetic order, or give one to a crystal that really has none."], "caution": "Some of these results are doubtful; see the notes after them.", "values": {"formation_energy_eV_per_atom": -1.996, "energy_above_hull_meV_per_atom": 54, "cohesive_energy_eV_per_atom": 3.96, "band_gap_eV": 0.62, "gap_is_direct": false, "least_direct_gap_eV": 0.63, "density_g_per_cm3": 4.25, "volume_Å3_per_atom": 41.01, "magnetic_order": "ferromagnetic", "kind_of_order_is_decided_in_this_method": false, "net_moment_μB_per_formula_unit": 6.0, "formation_energy_with_spin_orbit_eV_per_atom": -1.957, "band_gap_with_spin_orbit_eV": 0.37, "dimensions_of_bonding": 3, "is_polar": false, "nearest_neighbours_Å": {"Y–Br": 2.81, "Pu–Br": 2.99, "Cs–Br": 3.54}, "neighbours": {"Cs": "6 Br at 3.54 Å [CsBr₆ octahedron]", "Y": "6 Br at 2.81 Å [YBr₆ octahedron, angles 85 to 100°]", "Pu": "6 Br at 2.99 Å [PuBr₆ octahedron, angles 79 to 100°]", "Br": "1 Y at 2.81 Å, 1 Pu at 2.99 Å and 1 Cs at 3.54 Å"}, "lowest_mixture_of_other_formulas": [{"formula": "Cs3Y2Br9", "space_group": "R-3c", "share_of_atoms": 0.389, "formation_energy_eV_per_atom": -2.172, "structure_is_from": "the Materials Project"}, {"formula": "Pu3Br7", "space_group": "P6_3mc", "share_of_atoms": 0.318, "formation_energy_eV_per_atom": -1.907, "structure_is_from": "Alexandria"}, {"formula": "CsY2Br7", "space_group": "Pnma", "share_of_atoms": 0.278, "formation_energy_eV_per_atom": -2.16, "structure_is_by_analogy": true}, {"formula": "Pu", "share_of_atoms": 0.016}], "energy_above_that_mixture_meV_per_atom": 54}, "structure": {"cell": {"a": 7.585, "c": 14.815}, "sites": [["Cs", "2b", 0, 0, 0], ["Y", "2c", "1/3", "2/3", 0.25], ["Pu", "2d", "2/3", "1/3", 0.25], ["Br", "12i", 0.018, 0.3915, 0.1372]], "relaxed_in": "r²SCAN+rVV10", "before_relaxation": {"source": "a calculated one from the Alexandria database", "space_group": "P-31c", "cell": {"a": 7.549, "c": 16.157}, "sites": [["Cs", "2b", 0, 0, 0], ["Y", "2c", "1/3", "2/3", 0.25], ["Pu", "2d", "2/3", "1/3", 0.25], ["Br", "12i", 0.0157, 0.3807, 0.1463]]}}, "notes_on_the_results": {"notes": ["Through its 6 Br, Y shares edges with 3 Pu. Through its 6 Br, Pu shares edges with 3 Y. That count leaves out Cs.", "The formation energy is relative to bcc Cs, hcp Y (ferromagnetic in r²SCAN+rVV10, unlike the real metal; the moments lower that metal by about 40 meV per Y atom), distorted δ-Pu (not its usual form, antiferromagnetic in r²SCAN+rVV10, unlike the real metal) and solid Br₂.", "The magnetic order is undecided, since the lowest states are too close to rank with confidence. The spins lie 7.6 Å or more apart and hardly couple, so they would be paramagnetic at all but the lowest temperatures.", "The band gap is indirect, from Γ to a point near k = (0.25, 0.25, 0.29). Both edges of the gap belong to the majority spin. The least direct gap within one spin lies at a point near k = (0.25, 0.25, 0.29). r²SCAN puts the filled 5f levels of plutonium too high and the empty ones too low, so the real gap may be much wider than r²SCAN's, as it was by 1.5 to 2 eV in our tests of three dioxides. Here k is in the reciprocal axes of the conventional cell.", "A run with spin–orbit coupling can settle in several states, so it was started both afresh and from the saved density of a run without the coupling. The start from the density gives the values with the coupling, since it ended 23 meV per Pu atom below the fresh start, which had a gap of 0.35 eV. These starts can't rule out a still lower state. Each run that read the density was on the DFT code, and its time includes a repeat of the run that saved it."]}, "run_times": {"relaxation_and_ground_state": ["The learned potential PET-OMat, first guess at the structure, which DFT may not use (18 atoms): 11 s on 4 vCPUs (AMD EPYC).", "r²SCAN+rVV10 single point (18 atoms, 18 k-points, spin-polarised): 3.0 min on 4 vCPUs (Intel Xeon).", "r²SCAN+rVV10 single point, 13 runs (spin-polarised): from 18 s (18 atoms, 50 k-points, light settings) to 2.2 min (36 atoms, 24 k-points, light settings) on 16 vCPUs, summing to 14 min.", "r²SCAN+rVV10 relaxation, 8 runs (spin-polarised): from 74 s (18 atoms, 32 k-points, 2 steps) to 31 min (36 atoms, 36 k-points, 14 steps) on 16 vCPUs (Intel Xeon), summing to 1.8 h.", "r²SCAN+rVV10 single point with band energies, 4 runs (18 atoms, spin-polarised): from 47 s (75 k-points, bands at 27 k-points) to 72 s (75 k-points, bands at 12 k-points) on 16 vCPUs (Intel Xeon), summing to 3.8 min.", "r²SCAN+rVV10+SOC single point with band energies, 4 runs (18 atoms, 32 k-points): from 5.7 min (bands at 9 k-points) to 23 min (with a search for the band edges over many further k-points) on 16 vCPUs (Intel Xeon), summing to 52 min.", "Together these used 47 vCPU-hours."]}}